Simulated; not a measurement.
{"formula": "La2CrC2", "space_group": "P4_2/mnm", "property": "magnetic ground state among collinear orders", "method": {"name": "r²SCAN", "program": "dft", "known_error": "On metals of V to Ni other than oxides and halides in our tests, it told rightly whether a magnet has a net moment or is an antiferromagnet in 82 of 96, made strong magnets' net moments 14% too large on average, and gave moments to 13 of 22 that have no magnetic order. Its competing phases and elements may have used any of our builds. Put on one zero, their energies agreed within 0.13 meV per atom in nine of ten, but about one magnetic run in fifty ended in another state."}, "notes": ["The moments are spins alone, and a site's is that within a sphere whose radius is about 0.4 of its atom's shortest bond.", "A label such as C1 counts that element's sites, in the structure's order.", "Moments that are too large can reverse the polarisation's sign, as they do in iron.", "r²SCAN puts the magnetic metals Cr, Fe and Co too low in energy beside many of their compounds, so one that has been made can seem unstable, most of all where that element is among its competing phases.", "In our tests r²SCAN made most magnetic metals' net moments too large, a few by over half. A weak moment can be several times too large, and even a large one may not be real."], "caution": "Some of these results are doubtful; see the notes after them.", "values": {"magnetic_order": "ferromagnetic", "kind_of_order_is_decided_in_this_method": true, "net_moment_μB_per_formula_unit": 0.92, "magnetisation_T": 0.13, "site_moments_μB": {"Cr": 1.1, "C1": -0.17, "C2": -0.09}, "spin_polarisation_at_fermi_level_percent": -1, "list_of_orders": [{"order": "parallel spins", "energy_meV_per_magnetic_atom": 0}, {"order": "spins opposed in none of the Cr–Cr pairs at 2.76 Å, none at 4.18 Å and half at 6.11 Å", "energy_meV_per_magnetic_atom": 12.6}, {"order": "spins opposed in none of the Cr–Cr pairs at 2.76 Å, none at 4.18 Å and all at 6.11 Å", "energy_meV_per_magnetic_atom": 21}, {"order": "spins opposed in all of the Cr–Cr pairs at 2.76 Å, none at 4.18 Å and half at 6.11 Å", "energy_meV_per_magnetic_atom": 23}]}, "structure": {"cell": {"a": 5.642, "c": 10.706}, "sites": [["La", "8j", 0.193, 0.193, 0.3445], ["Cr", "4f", 0.1726, 0.1726, 0], ["C", "4c", 0, 0.5, 0], ["C", "4e", 0, 0, 0.1311]], "relaxed_in": "r²SCAN", "starting_structure": "a guess, made by putting other elements into a known structure and scaling its cell"}, "ground_state": {"method": "r²SCAN", "program": "dft", "energy_above_hull_meV_per_atom": 137}, "notes_on_the_results": {"notes": ["By their coarse meshes of k-points, the list's energies can be several meV off.", "The polarisation is averaged over about 0.1 eV, and is negative since it favours the minority spin.", "This is the lowest state found from 14 collinear starts. The list's distances and energies, per Cr, are from rougher runs with fewer k-points, on the structure relaxed from parallel spins. With the two compared states relaxed and with the full k-points, the best other state lies 10.0 meV per Cr higher. The list leaves out further states, from +49 up."]}}